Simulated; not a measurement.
{"formula": "Bi3ScO6", "space_group": "R-3", "property": "point defect", "of": {"defect": "Sn on Bi's site"}, "method": {"name": "r²SCAN supercell at one k-point, searched from several starting structures in PBEsol, relaxed in VASP, given its energies by single points in our DFT code, corrected for its size, and set against HSE06's band edges", "program": "VASP 6.6.1 for the supercells' structures, with our DFT code for their energies, our DFT code for the band edges and the permittivity, and pydefect 0.10.1 for the correction", "known_error": "Twenty donors' levels were 0.15 eV from measured ones on average, but the seven deeper than 0.1 eV were 0.4 off and the worst 1.4; formation energies were 0.5 eV off for Schottky and Frenkel pairs, nearly all in halides, and a like calculation of neutral oxygen vacancies was 0.8 eV off. All those tests but the oxygen vacancies' had VASP's energies for the supercells, and not our DFT code's. The cells weren't relaxed again in our DFT code, which would usually change the energies only slightly. A capture's relaxation and emission peak are more sensitive to that."}, "notes": ["Charges from +1 to −1 were calculated, in a supercell of 60 atoms whose images lie 10.2 Å apart. There, at one mean-value k-point, away from Γ, VASP relaxed nine defect structures with PBEsol, and then, with r²SCAN, the best at each charge that the defect held. A relaxation stops, often at its first step in the second functional, once it is predicted to gain under 4 meV more in the first or 8 meV in the second, and that gain is counted. One that runs out of steps may have up to 50 meV left. The size correction (after Kumagai and Oba) uses a static permittivity of 19 to 36 by axis.", "Only the nearest neighbours are listed, so longer bonds may be left out. In such a compound of Bi, HSE06's gap may be too wide as well as too narrow, and the levels' depths err with it. The edges' error also passes into the formation energies of charged states, and of those with a shallow or localised carrier.", "The remaining notes are on the crystal's structure and ground state.", "With spin–orbit coupling a gap in r²SCAN is usually too narrow, so it needn't be nearer the real one than the gap without."], "caution": "Some of these results are doubtful; see the notes after them.", "structure": {"cell": {"a": 10.219, "c": 10.647}, "sites": [["Bi", "18f", 0.0488, 0.2577, 0.2023], ["Sc", "3a", 0, 0, 0], ["Sc", "3b", 0, 0, 0.5], ["O", "18f", 0.0213, 0.1723, 0.8767], ["O", "18f", 0.0533, 0.1965, 0.3928]], "relaxed_in": "r²SCAN", "starting_structure": "a calculated one from the Alexandria database"}, "values": {"host_band_gap_eV": 3.46, "stable_charges": [1, -1], "transition_levels": [{"charges": "+1/-1", "above_valence_band_eV": 2.2, "below_conduction_band_eV": 1.27}], "formation_energy_with_fermi_level_at_valence_band_top_eV": {"+1": -0.8, "0": 1.82, "-1": 3.59}, "formation_energy_with_fermi_level_in_mid_gap_eV": 0.93, "growth_for_these_energies": {"favours_the_defect": "most", "chemical_potentials_from_elements_at_0_K_eV": {"Sn": -1.5, "Bi": 0.0}, "in_equilibrium_with": ["the phases into which the crystal would decompose, in its place", "elemental Bi", "solid Bi₂O₃ from the Materials Project", "solid Bi₂Sn₂O₇ from OQMD"]}, "capture_of_a_carrier": {"charge_before": -1, "captures": "hole", "zero_phonon_line_eV": 1.77, "relaxation_energy_eV": 1.04, "mean_phonon_energy_meV": 42, "huang_rhys_factor": 24.6, "classical_barrier_to_nonradiative_capture_eV": 0.13, "emission_peak_if_radiative_eV": 0.73, "emission_width_at_300_K_eV": 0.6}}, "ground_state": {"method": "r²SCAN", "program": "our DFT code", "energy_above_hull_meV_per_atom": 59, "magnetic_order": "none"}, "notes_on_the_results": {"notes": ["Aligned by the mean electrostatic potential, HSE06's valence-band top lies 0.45 eV below r²SCAN's, and its conduction-band bottom 0.22 eV above r²SCAN's, whose gap is 2.79 eV with the supercell's settings. These values leave out spin–orbit coupling, which narrows the ground state's gap by 0.24 eV. Unless it is said below, a deep level stays put while those edges move, so its depth changes by that edge's shift.", "The formation energies and levels are from single points in our DFT code with r²SCAN, at the same k-point, on the structures that VASP relaxed: the perfect cell's and the defect's at charges of +1, 0 and −1. The elements' energies are our DFT code's too, as the chemical potentials are. The structures, the spins, the orbitals that decide which states count and the relaxation that follows a capture are VASP's. So are r²SCAN's own gap and band edges above, and the energy by which the perfect crystal traps a carrier, which therefore compares only roughly with the energies here.", "The level (+1/−1) takes more than one electron at once (negative U), and there the charge 0 lies 0.43 eV higher.", "At a charge of −1, it has 4 O at 2.11 to 2.59 Å, where Bi had 4 O at 2.13 to 2.40 Å. At a charge of +1, it has 6 O at 2.06 to 2.24 Å, where Bi had 4 O at 2.13 to 2.40 Å.", "These energies put the crystal 59 meV per atom above its competing phases of other formulas, so it is taken as level with them, which narrows the chemical potentials' range or fixes them.", "At a charge of −1 the defect can capture a hole from the valence-band top, which frees 1.77 eV. The atoms then move, by 3.6 amu^½ Å in mass-weighted distance, and give 1.04 eV to phonons, so the emission peaks at 0.73 eV. Of that relaxation, 0.28 eV is the correction for the cell's size, mostly for the ions' polarisation beyond it. The motion and its forces are only those within the cell. By the forces that set off that motion, the phonons' mean energy is 42 meV, and so the Huang–Rhys factor is 25. That makes the band 0.49 eV wide at half its height in the cold, and 0.60 eV at 300 K. The two states' parabolas cross 0.13 eV up, which is the classical barrier to capture without light. Any error in HSE06's gap passes into these energies. This capture is at the level (0/−1), 1.77 eV above the valence-band top and 1.69 eV below the conduction-band bottom. That isn't among the levels above, since the state at a charge of 0 misses being stable by 0.43 eV where it comes nearest. In that state, with one unpaired electron and 40% of the atoms' spin on one Sn, it has 4 O at 2.04 to 2.28 Å, where Bi had 4 O at 2.13 to 2.40 Å. Stiff modes rule the phonons' mean energy, so the Huang–Rhys factor is a lower bound. The hole is taken from its band's edge, though by this method it first traps itself in this crystal, by 0.35 eV, which would lower the zero-phonon line by as much. In our tests in GaN, this method's emission peaks were 0.15 to 0.9 eV too low.", "O₂ is taken as no richer than at 1000 K and 1 bar, and all else is at 0 K. With the Fermi level less than 0.80 eV above the valence-band top its energy is below zero, so it would form until it had pushed the Fermi level back. No growth is in equilibrium with so unstable a crystal. Its own atoms' chemical potentials are on average 0.06 eV higher than those that are used, and one element's may be many times that, which would shift the formation energies, but not the levels.", "The remaining notes are on the crystal's structure and ground state.", "Without spin–orbit coupling, a wide gap in r²SCAN of an oxide of Bi is typically within about 10% of the measured edge of absorption."]}, "run_times": {"this_property": ["Our DFT code, r²SCAN single point (20 atoms, 54 k-points): 15 s on 4 vCPUs (Intel Xeon 6975P-C).", "Our DFT code, HSE06 single point with band energies (20 atoms, 54 k-points, bands at 1 k-point): 1.8 min on 16 vCPUs (AMD EPYC).", "Our DFT code, r²SCAN single point with band energies (20 atoms, 81 k-points, bands at 4 k-points): 17 s on 4 vCPUs (AMD EPYC).", "Our DFT code, r²SCAN DFPT Γ-point phonons, permittivity and Born charges with their ground state (20 atoms, 54 k-points, further k-points of its own for the field's response): 67 s on 16 vCPUs (AMD EPYC).", "pydefect, finite-size charge corrections, 9 runs: 2 to 3 s each on 4 vCPUs (AMD EPYC), summing to 23 s.", "Our DFT code, r²SCAN single point, 4 runs (60 atoms, 1 k-point): from 22 s (charged cell) to 42 s (spin-polarised) on 4 vCPUs (Intel Xeon), summing to 1.9 min.", "Its runs, timed or not, include those on the perfect crystal, and any on an element, but not those behind its hull of competing phases."]}}